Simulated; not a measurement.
{"formula": "KTl2F3", "space_group": "Immm", "property": "spin–orbit splittings at the band edges", "method": {"name": "r²SCAN with spin–orbit coupling", "program": "dft", "known_error": "In our tests on 11 semiconductors with no atom heavier than tellurium, r²SCAN's split-off energies were typically 5% under the measured ones (in Carrier and Wei, arXiv:cond-mat/0403409), while its gaps are usually too narrow, and its spin splittings have had only one test against measurement (Sakano et al., arXiv:1205.3005)."}, "notes": ["The bands, and so the gap, were made self-consistent with spin–orbit coupling, with no atom moved.", "The crystal has an inversion, which with time reversal keeps every level twofold, so no band's spins are split.", "Coordinates of k are in the reciprocal axes of the conventional cell.", "The remaining notes are on the crystal's structure and ground state.", "Without spin–orbit coupling, the gap in r²SCAN of a halide of Tl or Pb is typically about 10% too narrow.", "With spin–orbit coupling a gap in r²SCAN is usually too narrow, so it needn't be nearer the real one than the gap without."], "structure": {"cell": {"a": 3.854, "b": 5.455, "c": 11.765}, "sites": [["K", "2a", 0, 0, 0], ["Tl", "4i", 0, 0, 0.3324], ["F", "2d", 0.5, 0, 0.5], ["F", "4j", 0.5, 0, 0.1536]], "relaxed_in": "r²SCAN", "starting_structure": "a calculated one from the Alexandria database"}, "values": {"r²SCAN_gap_without_the_coupling_eV": 3.19, "r²SCAN_gap_with_the_coupling_eV": 2.98, "valence_top_at": "zone-boundary point k = (0.5, 0.5, 0.5)", "conduction_bottom_at": "zone-boundary point k = (0.5, 0.5, 0)", "valence_spin_splitting_meV": 0, "valence_spin_splitting_coefficient_α_eV_Å": 0, "conduction_spin_splitting_meV": 0, "conduction_spin_splitting_coefficient_α_eV_Å": 0}, "ground_state": {"method": "r²SCAN", "program": "dft", "energy_above_hull_meV_per_atom": 37, "magnetic_order": "none"}, "notes_on_the_results": {"notes": ["Without the coupling, neither edge is a threefold level that lies clear of the other bands, so no split-off energy is given."]}, "run_times": {"this_property": ["r²SCAN+SOC single point with band energies (6 atoms, 72 k-points, with a search for the band edges over many further k-points): 8 s on 16 vCPUs (Intel Xeon)."]}}